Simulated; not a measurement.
{"material": "amorphous Sb₁₆Te₆₄Se₂₀", "nominal_atomic_percent": {"Sb": 16.0, "Se": 20.0, "Te": 64.0}, "how_its_cells_were_made": "A learned potential (a NEP) cooled 6 melts of about 100 atoms (starting temperature 1200 K) at 0.7 K/ps, under 0.3 GPa, and another, PET-MAD, annealed them. VASP, in r²SCAN+rVV10 without spin, then relaxed each glass's atoms and volume at 0 K. The melts were cooled under a load, which was chosen to bring six trial glasses near their measured densities. So fast a quench leaves more disorder than a real glass has, and the composition may really crystallise or unmix.", "cell": "Number 5 of 6. One cell's values scatter about the glass's.", "atoms_in_the_cell": {"Sb": 16, "Se": 20, "Te": 64}, "structure": {"method": "A learned potential's quench, last relaxed in r²SCAN+rVV10 by our DFT code.", "cubic_cell_side_angstrom": 15.084, "positions_angstrom": {"Sb": [[2.98, 13.41, 14.38], [8.95, 9.44, 11.12], [5.36, 4.71, 4.0], [7.92, 5.83, 1.14], [2.27, 14.38, 3.06], [2.6, 7.46, 12.08], [13.99, 14.9, 5.45], [1.57, 0.29, 8.22], [10.25, 13.66, 5.13], [2.72, 2.76, 13.0], [9.39, 5.43, 5.05], [10.83, 3.77, 13.88], [13.44, 13.15, 1.72], [10.91, 7.62, 14.24], [2.79, 3.19, 6.26], [14.45, 1.99, 11.34]], "Se": [[3.1, 2.25, 3.8], [13.87, 0.36, 9.25], [2.97, 0.44, 0.79], [9.7, 7.98, 1.67], [1.77, 10.58, 6.07], [2.2, 7.78, 9.53], [0.45, 2.39, 7.06], [9.01, 6.78, 7.33], [1.73, 0.79, 11.69], [7.17, 6.59, 3.71], [14.91, 0.37, 3.03], [3.97, 1.1, 7.08], [10.72, 11.32, 11.36], [5.02, 0.68, 13.21], [1.13, 13.77, 6.2], [12.7, 12.7, 4.68], [14.68, 13.53, 14.42], [0.4, 8.04, 14.95], [12.39, 5.59, 14.92], [9.04, 5.99, 13.45]], "Te": [[10.97, 7.22, 11.05], [7.34, 2.58, 5.15], [13.81, 7.09, 6.99], [14.5, 4.27, 3.42], [0.19, 3.95, 13.87], [6.51, 2.89, 8.27], [9.89, 3.89, 2.06], [1.43, 11.77, 10.07], [1.68, 11.98, 1.43], [5.53, 12.22, 15.08], [7.48, 12.16, 9.69], [11.39, 0.12, 1.67], [6.68, 11.87, 6.88], [13.19, 8.65, 10.13], [3.63, 9.91, 9.3], [3.27, 4.45, 10.74], [11.03, 1.35, 4.77], [7.14, 14.65, 14.64], [10.23, 1.09, 11.71], [8.26, 4.45, 9.8], [5.56, 11.78, 3.8], [1.69, 3.58, 2.01], [13.56, 9.07, 1.23], [12.35, 4.96, 5.9], [5.78, 14.48, 3.2], [5.71, 5.12, 12.19], [4.88, 13.17, 9.88], [6.19, 8.24, 14.46], [8.0, 1.84, 2.43], [6.76, 7.94, 6.97], [4.25, 5.51, 14.58], [15.03, 9.84, 3.59], [8.56, 13.8, 12.5], [3.02, 8.23, 6.27], [3.97, 9.01, 3.37], [7.08, 14.8, 5.83], [10.94, 13.75, 7.96], [7.69, 10.44, 2.59], [8.47, 0.63, 8.4], [9.02, 10.6, 5.84], [13.74, 13.12, 10.58], [13.02, 1.91, 0.06], [9.14, 12.81, 1.82], [5.86, 3.52, 1.03], [0.26, 4.44, 9.66], [7.88, 2.83, 12.05], [1.12, 6.3, 4.88], [10.51, 10.95, 8.17], [8.41, 9.99, 13.85], [11.27, 6.84, 3.46], [11.31, 11.3, 0.86], [4.95, 9.25, 11.74], [10.69, 2.07, 7.53], [5.66, 0.65, 10.76], [15.01, 10.62, 7.87], [5.03, 5.78, 6.86], [13.15, 10.43, 12.29], [0.99, 9.81, 13.09], [4.02, 9.67, 0.54], [13.11, 9.41, 5.54], [11.73, 3.64, 11.18], [3.01, 6.35, 2.67], [13.01, 14.91, 13.02], [14.76, 5.98, 11.92]]}}, "density": {"method": "The volume that VASP's r²SCAN+rVV10 gave after the learned potential's quench.", "known_error": "It was about 4% under the measured density in 32 chalcogenide glasses and films.", "g_per_cm3": 5.66}, "thermal_conductivity": {"method": "Calculated by the harmonic theory of Allen and Feldman, in r²SCAN+rVV10 without spin, by our plane-wave PAW DFT code. That relaxed the cell's atoms again at its volume, to 0.003 eV/Å, and found its force constants by perturbation theory, at 300 eV and Γ. They were interpolated to 4×4×4 wavevectors, with the long-ranged forces of the Born charges. A mode's diffusivity sums its couplings to the others by the heat flux, and we gave that sum's delta function a Gaussian's standard deviation of 0.28 meV, which is four spacings of the lower half of the modes. The modes have Bose–Einstein statistics, and the structure is frozen at every temperature. Anharmonicity, the long free paths of sound waves, any electrons' heat and a film's interfaces are left out.", "known_error": "It usually reads low, and it failed its check on changes. For about 35 chalcogenide glasses and films at room temperature, it gave a median of about 0.75 of the measured value, and 0.6 to 1.15 for eight in ten. Most bulk selenides read about 0.7, as did Ge₂Sb₂Te₅, the best-measured film, while one laboratory's films and two Te-rich glasses mostly read high. It followed the changes among bulk Ge–Ga–Se glasses, but among like tellurides it did worse than assuming none. Other temperatures are unchecked, and many such glasses soften or crystallise below 600 K.", "at_300_k_w_per_m_k": 0.151, "along_x_y_and_z_at_300_k_w_per_m_k": [0.162, 0.145, 0.146], "by_temperature_w_per_m_k": {"100 K": 0.141, "150 K": 0.147, "200 K": 0.149, "250 K": 0.15, "300 K": 0.151, "400 K": 0.152, "500 K": 0.152, "600 K": 0.152}}, "dielectric_response": {"method": "Perturbation theory in r²SCAN+rVV10 by our DFT code, on one shifted k-point, with the ions' part from the harmonic modes at Γ. One soft mode can dominate that part in a cell.", "known_error": "These weren't checked against measurements, and defect levels in a quenched cell's gap can inflate them. In 99 chalcogenide cells the electronic constant was a median 6% above that of a method in VASP, and the static one 9%. In this cell, the program warned that the k-points may be too few for this response.", "electronic_dielectric_constant": 22.1, "static_dielectric_constant": 57.0, "mean_born_charges_e": {"Sb": 3.93, "Se": -2.27, "Te": -0.27}}, "run_times": ["r²SCAN+rVV10 relaxation, perturbation theory with a field and Allen–Feldman sums in our DFT code (100 atoms): 2,389 s on 16 vCPUs (AMD EPYC)."]}